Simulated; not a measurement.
{"formula": "K2NpZr2S6", "space_group": "C2/m", "property": "relaxed structure and formation energy", "method": {"name": "r²SCAN+rVV10", "program": "dft", "known_error": "On compounds of Pa to Cm in our tests, with or without rVV10, it missed over 50 measured formation enthalpies by 0.07 to 0.08 eV per atom and 147 volumes by 2.2% on average."}, "notes": ["A learned potential took the relaxation's first steps, and DFT finished it. No distortion of lower symmetry was looked for, except any that an order of spins or orbitals brings, so the crystal may be unstable against one.", "The values with spin–orbit coupling rest on a further run, with no atom moved and the spins started along c. All the others leave it out. With Pa to Cm we haven't tested the coupling's effect on the formation energy against measurement, and it can differ much between functionals and between programs.", "The hull is built from a list of measured and predicted phases of these elements, in the same method. Most of those were relaxed by a learned potential and then loosely by DFT, which in a few left the potential's cell as it was.", "In our tests the cohesive energies of 22 transition metals missed by 0.4 eV per atom on average, and a compound carries its elements' errors in proportion.", "In our tests the cohesive energies of Th to Cm missed by up to 1 eV per atom.", "The states at the Fermi level are averaged over about 0.1 eV.", "A label such as S1 counts that element's sites, in the structure's order.", "The formation energy is relative to bcc K, α-Np, ω-Zr (lower in r²SCAN+rVV10 than its usual form) and orthorhombic S₈.", "Our list of phases has no other structure of this formula, so none was compared.", "A partly filled 5f shell has several states in r²SCAN, and a calculation can end in one that is up to 0.1 eV per atom above the lowest, with another gap and another ranking of the magnetic orders. In our tests, r²SCAN's volumes for metals with moments on uranium, plutonium or americium ran from 6% too small to 15% too large.", "The moments on neptunium are the spins alone, without the orbital moment, which opposes the spin and is usually as large or larger. The real moments on neptunium, and their order, may be quite different, and in many such metals they vanish.", "Neptunium has no stable isotope, so this crystal is radioactive.", "r²SCAN+rVV10 can give a metal moments that are too large, or that the real one lacks, and can choose the wrong order."], "caution": "Some of these results are doubtful; see the notes after them.", "values": {"formation_energy_eV_per_atom": -1.857, "energy_above_hull_meV_per_atom": 30, "cohesive_energy_eV_per_atom": 5.24, "band_gap_eV": 0.0, "states_at_fermi_level_per_eV_per_atom": 0.39, "unenhanced_sommerfeld_coefficient_mJ_per_K2_per_mol_of_atoms": 0.91, "density_g_per_cm3": 4.07, "volume_Å3_per_atom": 25.61, "magnetic_order": "antiferromagnetic", "kind_of_order_is_decided_in_this_method": false, "net_moment_μB_per_formula_unit": 0.0, "formation_energy_with_spin_orbit_eV_per_atom": -1.844, "band_gap_with_spin_orbit_eV": 0.0, "states_at_fermi_level_with_spin_orbit_per_eV_per_atom": 0.39, "dimensions_of_bonding": 3, "is_polar": false, "nearest_neighbours_Å": {"Zr–S": 2.6, "Np–S": 2.76, "K–S": 3.1}, "neighbours": {"K": "6 S (2 at 3.10, 2 at 3.16 and 2 at 3.18 Å)", "Np": "6 S (4 at 2.76 and 2 at 2.77 Å) [NpS₆ octahedron, angles 86 to 94°]", "Zr": "6 S (2 at 2.60 and 4 at 2.61 Å) [ZrS₆ octahedron, angles 86 to 93°]", "S1": "2 Zr at 2.61 Å, 1 Np at 2.77 Å and 2 K at 3.18 Å", "S2": "2 Zr at 2.60 and 2.61 Å, 1 Np at 2.76 Å and 2 K at 3.10 and 3.16 Å"}, "shortest_distances_of_other_pairs_Å": {"K–K": 3.75, "Np–Zr": 3.8, "Zr–Zr": 3.81}, "lowest_mixture_of_other_formulas": [{"formula": "KZr2S4", "space_group": "Pmmn", "share_of_atoms": 0.636, "formation_energy_eV_per_atom": -1.856, "structure_is_by_analogy": true}, {"formula": "KNpS2", "space_group": "R-3m", "share_of_atoms": 0.364, "formation_energy_eV_per_atom": -1.941, "structure_is_from": "Alexandria"}], "energy_above_that_mixture_meV_per_atom": 30}, "structure": {"cell": {"a": 6.578, "b": 11.491, "c": 7.753, "beta": 106.01}, "sites": [["K", "4g", 0, 0.1631, 0], ["Np", "2c", 0, 0, 0.5], ["Zr", "4h", 0, 0.3338, 0.5], ["S", "4i", 0.2892, 0, 0.2994], ["S", "8j", 0.2395, 0.176, 0.6986]], "relaxed_in": "r²SCAN+rVV10", "before_relaxation": {"source": "a calculated one from the Alexandria database", "space_group": "C2/m", "cell": {"a": 6.607, "b": 11.521, "c": 7.901, "beta": 106.06}, "sites": [["K", "4g", 0, 0.1649, 0], ["Np", "2c", 0, 0, 0.5], ["Zr", "4h", 0, 0.3335, 0.5], ["S", "4i", 0.2832, 0, 0.304], ["S", "8j", 0.237, 0.1735, 0.6952]]}}, "notes_on_the_results": {"notes": ["Through its 6 S, Np shares edges with 6 Zr. Through its 6 S, Zr shares edges with 3 Np and 3 Zr. That count leaves out K.", "The magnetic order is undecided, since the lowest states are too close to rank with confidence.", "Its Fermi level lies about 0.3 eV above a gap of about 0.6 eV, with 2 electrons between them for every 22 atoms. DFT can miss strong correlation in the 5f bands of neptunium, so the real states at the Fermi level may be quite different."]}, "run_times": {"relaxation_and_ground_state": ["The learned potential PET-OMat, first guess at the structure, which DFT may not use (11 atoms): 9 s on 4 vCPUs (AMD EPYC).", "r²SCAN+rVV10 single point (11 atoms, 40 k-points, spin-polarised): 63 s on 4 vCPUs (AMD EPYC).", "r²SCAN+rVV10 single point, 13 runs (spin-polarised): from 22 s (11 atoms, 108 k-points, light settings) to 4.8 min (22 atoms, 180 k-points) on 16 vCPUs, summing to 19 min.", "r²SCAN+rVV10 relaxation, 2 runs (spin-polarised): 4.3 min (11 atoms, 180 k-points, 6 steps) and 8.3 min (22 atoms, 90 k-points, 4 steps) on 16 vCPUs (Intel Xeon).", "r²SCAN+rVV10 single point with band energies (22 atoms, 180 k-points, bands at 226 k-points, spin-polarised): 9.5 min on 16 vCPUs (Intel Xeon).", "r²SCAN+rVV10 single point with density of states (22 atoms, 45 k-points, 360-point k-mesh for the density of states, spin-polarised): 4.3 min on 16 vCPUs (Intel Xeon).", "r²SCAN+rVV10+SOC single point with density of states (22 atoms, 45 k-points, 360-point k-mesh for the density of states): 34 min on 16 vCPUs (Intel Xeon).", "Together these used 21 vCPU-hours."]}}